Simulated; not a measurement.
{"formula": "CaBi2TaO8", "space_group": "Cmmm", "property": "plasma frequency and Fermi velocity", "method": {"name": "r²SCAN", "program": "The DFT code and BoltzTraP2 26.3.1", "known_error": "In our tests on 28 metals, its plasma frequencies missed the measured ones by 13% in the median and were mostly too high, most of all in the magnets Fe and FeSn, at 1.7 and 2.6 times the measured."}, "notes": ["BoltzTraP2 interpolated the bands from 214 irreducible k-points. The sums over the Fermi surface are at 300 K, without spin–orbit coupling. The plasma frequency is Drude's, unscreened. All electrons are taken to have one mean free path λ, which isn't calculated. Correlations that make electrons heavier are left out."], "caution": "The crystal's structure or ground state is in some doubt; see the notes after the results.", "structure": {"cell": {"a": 6.91, "b": 7.084, "c": 6.778}, "sites": [["Ca", "2a", 0, 0, 0], ["Bi", "4l", 0, 0.5, 0.2516], ["Ta", "2d", 0, 0, 0.5], ["O", "4i", 0, 0.3173, 0], ["O", "4j", 0, 0.2916, 0.5], ["O", "8o", 0.1902, 0, 0.2845]], "relaxed_in": "r²SCAN", "starting_structure": "a calculated one from the Alexandria database"}, "values": {"plasma_frequency_eV": 2.56, "rms_fermi_velocity_1e5_m_per_s": 4.83, "resistivity_times_mean_free_path_1e-16_ohm_m2": 36.8, "lowest_plasma_frequency_eV": 1.11, "highest_plasma_frequency_eV": 3.23, "resistivity_times_mean_free_path_along_best_axis_1e-16_ohm_m2": 22.8, "resistivity_times_mean_free_path_along_worst_axis_1e-16_ohm_m2": 191}, "ground_state": {"method": "r²SCAN", "program": "dft", "energy_above_hull_meV_per_atom": 96, "magnetic_order": "none"}, "notes_on_the_results": {"notes": ["The plasma frequency is 3.23 eV along a, 2.83 along c and 1.11 along b, with a root mean square of 2.56. On their own k-mesh, these sums have 0.15 states per eV and atom at the Fermi level.", "The resistivity times λ is 22.8 × 10⁻¹⁶ Ω m² along a, 30.8 along c and 191 along b, with a harmonic mean of 36.8.", "The remaining notes are on the crystal's structure and ground state.", "By the formula's charges, its Bi has a partly filled s shell, so in the real crystal those ions may split into two valences and open a gap. In our tests BaBiO₃, SrBiO₃ and BiO₂ were metals with one Bi site, but had gaps in lower forms with two."]}, "run_times": {"this_property": ["r²SCAN single point with band energies, 3 runs (12 atoms, 256 k-points): from 16 s (bands at 214 k-points) to 24 s (bands at 93 k-points) on 16 vCPUs (Intel Xeon), summing to 56 s.", "BoltzTraP2, band interpolation and Boltzmann transport, 2 runs (12 atoms, 2 bands): 2 s (93 irreducible k-points) and 2 s (214 irreducible k-points) on 4 vCPUs (AMD EPYC).", "Together these used 15 vCPU-minutes."]}}